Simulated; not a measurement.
{"formula": "Pd13Sn2", "space_group": "P-1", "property": "orbital make-up of the electronic states", "method": {"name": "r²SCAN, with Löwdin's projections of the states", "program": "our DFT code", "known_error": "In our tests on 61 crystals, our DFT code and VASP agreed within 0.05 eV on a centre and 1 point on a share nine times in ten, but another choice of orbitals often changes a share by 10 to 60% of itself, and typically moves a centre by 0.1 eV, or by 0.3 for an early metal's d and 0.7 for a metal's p."}, "notes": ["Our DFT code projects the states on free atoms' orbitals, made orthogonal by Löwdin's method, and our own script averages over energy, so counts and shares are approximate.", "A shell's centre is the mean energy of the middle 80% of its filled states, over all its element's atoms, and its marks are the means around their 10% and 90% points. Its count includes its share of the bonds, so a formally empty shell has one too.", "Energies are from the Fermi level, and states are counted down to −12 eV, or −17 for Sn 5s and Sn 5p. A shell may have gaps between its marks, so its centre is a mean and needn't be a level. Weight in a distant band can pull a mark far out, and the centre too.", "Densities of states are of both spins, and are converged to about 5%, except beside narrow peaks and in dips. Those at the Fermi level are averaged over about 0.1 eV, so beside a steep edge they take in its tail.", "The rest of the states lies in shells that aren't named, such as most elements' outer s, or in no orbital, as between the atoms. Most metals' empty p shells aren't projected on, so their neighbours' counts and shares take in part of that weight.", "These states are calculated without spin–orbit coupling, which would split Sn 5p."], "structure": {"cell": {"a": 4.821, "b": 6.26, "c": 8.378, "alpha": 102.4, "beta": 106.25, "gamma": 97.78}, "sites": [["Pd", "1a", 0, 0, 0], ["Pd", "2i", -0.0004, 0.0003, 0.3322], ["Pd", "2i", 0.2013, 0.3964, 0.599], ["Pd", "2i", 0.2021, 0.3992, 0.9338], ["Pd", "2i", 0.3985, 0.7993, 0.1999], ["Pd", "2i", 0.3998, 0.8009, 0.8669], ["Pd", "2i", 0.3999, 0.8023, 0.5348], ["Sn", "2i", 0.1978, 0.4006, 0.2656]], "relaxed_in": "r²SCAN", "starting_structure": "a calculated one from the Open Quantum Materials Database"}, "values": {"filled_shells": {"Pd 4d": {"electrons_per_atom": 9.3, "centre_eV": -2.51, "lower_mark_eV": -4.5, "upper_mark_eV": -0.6}, "Sn 5s": {"electrons_per_atom": 1.3, "centre_eV": -8.27, "lower_mark_eV": -9.3, "upper_mark_eV": -2.6}, "Sn 5p": {"electrons_per_atom": 2.4, "centre_eV": -4.16, "lower_mark_eV": -5.6, "upper_mark_eV": -1.4}}, "states_at_the_fermi_level_per_eV_per_atom": 0.76, "mean_states_per_eV_per_atom_in_ranges_from_the_fermi_level": {"−1.5 to 0 eV": 1.62, "−0.3 to 0 eV": 1.36, "0 to 0.3 eV": 0.47, "0 to 1.5 eV": 0.36}, "shares_at_the_fermi_level_percent": {"Pd 4d": 88, "Sn 5p": 4, "Sn 5s": 2, "the rest": 7}, "states_at_the_fermi_level_per_eV_per_atom_of_its_element": {"Pd 4d": 0.77, "Sn 5s": 0.099, "Sn 5p": 0.21}}, "ground_state": {"method": "r²SCAN", "program": "our DFT code", "energy_above_hull_meV_per_atom": 0, "magnetic_order": "none"}, "notes_on_the_results": {"notes": ["Within 1.5 eV of the Fermi level the density of states, per eV and atom and averaged over about 0.1 eV, is highest (2.00) at −1.45 eV. Within 1.5 eV of the Fermi level it is lowest (0.29) at the upper end of that range."]}, "run_times": {"this_property": ["Our DFT code, r²SCAN single point with density of states (15 atoms, 240 k-points, 1,485-point k-mesh for the density of states): 2.0 min on 16 vCPUs (AMD EPYC)."]}}